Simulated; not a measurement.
{"formula": "Ba2Ca(BO3)2", "space_group": "C2/m", "property": "Bader charges", "method": {"name": "r²SCAN, with Bader's analysis of the density", "program": "our DFT code", "known_error": "In our tests on over 100 crystals, our DFT code's and VASP's mean charges of an element differed by 0.01 e in the median, and by about 0.3 e at most, in perchlorates, where our DFT code's match a calculation with all the electrons."}, "notes": ["A Bader charge is not an oxidation state: in a salt it's usually smaller, and in an alloy it also counts how the atoms share the space.", "Our own script averages the atoms' charges, and gives any maximum of the density on a bond between two like atoms of a non-metal or metalloid to those atoms.", "The remaining notes are on the crystal's structure and ground state.", "The gap in r²SCAN is typically 20 to 30% too narrow, by our tests."], "values": {"mean_charges_e": {"Ba": 1.61, "Ca": 1.6, "B": 2.39, "O": -1.6}, "mean_basin_volumes_Å3": {"Ba": 23.1, "Ca": 11.3, "B": 1.6, "O": 15.3}}, "structure": {"cell": {"a": 9.675, "b": 5.446, "c": 6.642, "beta": 119.55}, "sites": [["Ba", "4i", 0.2115, 0, 0.6846], ["Ca", "2a", 0, 0, 0], ["B", "4i", 0.4372, 0, 0.2449], ["O", "4i", 0.2772, 0, 0.1759], ["O", "8j", 0.0176, 0.2805, 0.2733]], "relaxed_in": "r²SCAN", "starting_structure": "a measured one from the Crystallography Open Database"}, "ground_state": {"method": "r²SCAN", "program": "our DFT code", "energy_above_hull_meV_per_atom": 0, "magnetic_order": "none"}, "run_times": {"this_property": ["Our DFT code, r²SCAN single point with Bader charges (11 atoms, 288 k-points): 11 s on 4 vCPUs (AMD EPYC)."]}}